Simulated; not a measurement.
{"formula": "Na4P2S6", "space_group": "C2/m", "property": "infrared spectrum", "method": {"name": "r²SCAN, from the harmonic vibrations at Γ and the Born charges", "program": "dft", "known_error": "In our tests of r²SCAN on 200 measured infrared and Raman lines of 41 crystals, half of the frequencies were within 1.6% and nine in ten within 7%, soft ones worst, but no intensity was compared with a measurement."}, "notes": ["By symmetry, the optical modes are 9Ag + 9Bg, seen in Raman spectra alone; and 6Au + 9Bu, seen in infrared spectra alone.", "Only a few kinds of bond are examined in naming a mode's motion, so it may also stretch others.", "The lines are at their harmonic, transverse frequencies. Stability away from Γ wasn't calculated. Intensities are areas, averaged over directions and for a mole of the formula as it's written. A relative one has the largest as 100, and is null where symmetry forbids the line. Brackets give the direction of the field that is absorbed. Only the main shares of the kinetic energy are given.", "The remaining notes are on the crystal's structure and ground state.", "The gap in r²SCAN is typically 20 to 30% too narrow, by our tests."], "caution": "The crystal's structure or ground state is in some doubt; see the notes after the results.", "values": {"infrared_active_lines": 15, "strongest_line_cm-1": 571, "its_intensity_km_per_mol": 962, "total_intensity_km_per_mol": 3068, "highest_polar_longitudinal_frequency_cm-1": 611, "lines": [{"frequency_cm-1": 58, "symmetry": "Bg", "relative_intensity": null, "raman_active": true, "kinetic_energy": "S 72%, Na 27%", "motion": "turns P₂S₆ groups"}, {"frequency_cm-1": 94, "symmetry": "Bg", "relative_intensity": null, "raman_active": true, "kinetic_energy": "S 68%, Na 27%", "motion": "turns P₂S₆ groups"}, {"frequency_cm-1": 100, "symmetry": "Au (∥ b)", "relative_intensity": 3, "raman_active": false, "kinetic_energy": "S 52%, Na 48%"}, {"frequency_cm-1": 111, "symmetry": "Ag", "relative_intensity": null, "raman_active": true, "kinetic_energy": "Na 49%, S 48%"}, {"frequency_cm-1": 114, "symmetry": "Bu (⊥ b)", "relative_intensity": 5, "raman_active": false, "kinetic_energy": "Na 75%, S 19%"}, {"frequency_cm-1": 122, "symmetry": "Ag", "relative_intensity": null, "raman_active": true, "kinetic_energy": "S 51%, Na 37%"}, {"frequency_cm-1": 140, "symmetry": "Bg", "relative_intensity": null, "raman_active": true, "kinetic_energy": "Na 87%"}, {"frequency_cm-1": 141, "symmetry": "Au (∥ b)", "relative_intensity": 0, "raman_active": false, "kinetic_energy": "S 69%, Na 31%", "motion": "bends P₂S₆ groups"}, {"frequency_cm-1": 146, "symmetry": "Bg", "relative_intensity": null, "raman_active": true, "kinetic_energy": "Na 63%, S 30%"}, {"frequency_cm-1": 149, "symmetry": "Bu (⊥ b)", "relative_intensity": 9, "raman_active": false, "kinetic_energy": "Na 65%, S 27%"}, {"frequency_cm-1": 158, "symmetry": "Ag", "relative_intensity": null, "raman_active": true, "kinetic_energy": "Na 73%, S 27%"}, {"frequency_cm-1": 160, "symmetry": "Bg", "relative_intensity": null, "raman_active": true, "kinetic_energy": "Na 84%, S 15%"}, {"frequency_cm-1": 160, "symmetry": "Au (∥ b)", "relative_intensity": 26, "raman_active": false, "kinetic_energy": "Na 49%, S 42%"}, {"frequency_cm-1": 164, "symmetry": "Bu (⊥ b)", "relative_intensity": 6, "raman_active": false, "kinetic_energy": "Na 76%, P 17%"}, {"frequency_cm-1": 174, "symmetry": "Bu (⊥ b)", "relative_intensity": 10, "raman_active": false, "kinetic_energy": "S 72%, Na 27%", "motion": "bends P₂S₆ groups"}, {"frequency_cm-1": 176, "symmetry": "Au (∥ b)", "relative_intensity": 10, "raman_active": false, "kinetic_energy": "S 55%, Na 45%"}, {"frequency_cm-1": 183, "symmetry": "Bu (⊥ b)", "relative_intensity": 26, "raman_active": false, "kinetic_energy": "Na 82%, S 17%"}, {"frequency_cm-1": 185, "symmetry": "Bg", "relative_intensity": null, "raman_active": true, "kinetic_energy": "Na 74%, S 25%"}, {"frequency_cm-1": 201, "symmetry": "Ag", "relative_intensity": null, "raman_active": true, "kinetic_energy": "S 81%", "motion": "bends P₂S₆ groups"}, {"frequency_cm-1": 213, "symmetry": "Ag", "relative_intensity": null, "raman_active": true, "kinetic_energy": "S 73%, Na 24%", "motion": "bends P₂S₆ groups"}, {"frequency_cm-1": 214, "symmetry": "Bg", "relative_intensity": null, "raman_active": true, "kinetic_energy": "S 64%, Na 33%", "motion": "bends P₂S₆ groups"}, {"frequency_cm-1": 234, "symmetry": "Bu (⊥ b)", "relative_intensity": 9, "raman_active": false, "kinetic_energy": "S 82%", "motion": "bends P₂S₆ groups"}, {"frequency_cm-1": 250, "symmetry": "Au (∥ b)", "relative_intensity": 4, "raman_active": false, "kinetic_energy": "S 88%", "motion": "bends P₂S₆ groups"}, {"frequency_cm-1": 259, "symmetry": "Ag", "relative_intensity": null, "raman_active": true, "kinetic_energy": "S 79%, P 19%", "motion": "bends P₂S₆ groups"}, {"frequency_cm-1": 275, "symmetry": "Bg", "relative_intensity": null, "raman_active": true, "kinetic_energy": "S 78%, P 19%", "motion": "bends P₂S₆ groups"}, {"frequency_cm-1": 305, "symmetry": "Bu (⊥ b)", "relative_intensity": 11, "raman_active": false, "kinetic_energy": "S 50%, P 39%", "motion": "bends P₂S₆ groups"}, {"frequency_cm-1": 375, "symmetry": "Ag", "relative_intensity": null, "raman_active": true, "kinetic_energy": "S 75%, P 25%", "motion": "stretches P–P"}, {"frequency_cm-1": 443, "symmetry": "Bu (⊥ b)", "relative_intensity": 23, "raman_active": false, "kinetic_energy": "S 76%, P 24%", "motion": "stretches P–S symmetrically"}, {"frequency_cm-1": 546, "symmetry": "Ag", "relative_intensity": null, "raman_active": true, "kinetic_energy": "P 70%, S 30%", "motion": "stretches P–S symmetrically"}, {"frequency_cm-1": 571, "symmetry": "Au (∥ b)", "relative_intensity": 100, "raman_active": false, "kinetic_energy": "P 63%, S 37%", "motion": "stretches P–S antisymmetrically"}, {"frequency_cm-1": 571, "symmetry": "Bg", "relative_intensity": null, "raman_active": true, "kinetic_energy": "P 65%, S 34%", "motion": "stretches P–S antisymmetrically"}, {"frequency_cm-1": 571, "symmetry": "Bu (⊥ b)", "relative_intensity": 75, "raman_active": false, "kinetic_energy": "P 61%, S 39%", "motion": "stretches P–S antisymmetrically"}, {"frequency_cm-1": 571, "symmetry": "Ag", "relative_intensity": null, "raman_active": true, "kinetic_energy": "P 65%, S 35%", "motion": "stretches P–S antisymmetrically"}]}, "structure": {"cell": {"a": 6.747, "b": 11.214, "c": 7.53, "beta": 107.03}, "sites": [["Na", "4g", 0, 0.1627, 0], ["Na", "4h", 0, 0.3159, 0.5], ["P", "4i", 0.4457, 0, 0.8421], ["S", "4i", 0.2947, 0, 0.2426], ["S", "8j", 0.2232, 0.3488, 0.2314]], "relaxed_in": "r²SCAN", "starting_structure": "a calculated one from the Materials Project"}, "ground_state": {"method": "r²SCAN", "program": "dft", "energy_above_hull_meV_per_atom": 0, "magnetic_order": "none"}, "notes_on_the_results": {"notes": ["The Born charges, as means over directions and each element's atoms, are 1.15 for Na, 2.11 for P and −1.47 for S. A line's dipole needn't follow from the mean Born charges, since their principal values run from 0.72 to 1.56 for Na, from 1.27 to 2.71 for P and from −2.58 to −0.87 for S.", "The remaining notes are on the crystal's structure and ground state.", "Learned potentials relaxed some other structures of this formula and put them higher, and DFT didn't calculate them, so one may still be lower."]}, "run_times": {"this_property": ["r²SCAN DFPT Γ-point phonons, permittivity and Born charges with their ground state (12 atoms, 32 k-points, further k-points of its own for the field's response): 22 s on 16 vCPUs (AMD EPYC)."]}}